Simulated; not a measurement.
{"formula": "CaNb(BO3)2", "space_group": "R-3", "property": "electric field gradients and quadrupole couplings", "method": {"name": "r²SCAN", "program": "dft", "known_error": "In our tests on 74 crystals, none a known magnet or with a U, 83 quadrupole couplings lay typically 10% from the measured ones, but small ones can be far off, and in four salts with nearly degenerate d orbitals Fe's Mössbauer splittings were mostly 1.6 to 3 times too large."}, "notes": ["The gradients are for atoms at rest. Vzz is the tensor's principal value of largest size. A coupling is the size of eQVzz/h, for the isotope's tabulated quadrupole moment Q (Stone, IAEA, INDC(NDS)-0833, 2021).", "The remaining notes are on the crystal's structure and ground state.", "r²SCAN can choose the wrong magnetic order, or give one to a crystal that really has none."], "caution": "The crystal's structure or ground state is in some doubt; see the notes after the results.", "structure": {"cell": {"a": 4.891, "c": 16.04}, "sites": [["Ca", "3a", 0, 0, 0], ["Nb", "3b", 0, 0, 0.5], ["B", "6c", 0, 0, 0.2421], ["O", "18f", 0.0348, 0.2971, 0.2431]], "relaxed_in": "r²SCAN", "starting_structure": "a calculated one from the Open Quantum Materials Database"}, "values": {"sites": {"Ca": {"Vzz_1e21_V_per_m2": -1.95, "asymmetry": 0.45, "isotope": "43Ca", "quadrupole_coupling_size_MHz": 1.92, "highest_NQR_line_MHz": 0.403}, "Nb": {"Vzz_1e21_V_per_m2": 9.54, "asymmetry": 0.71, "isotope": "93Nb", "quadrupole_coupling_size_MHz": 73.8, "highest_NQR_line_MHz": 11.8}, "B": {"Vzz_1e21_V_per_m2": 2.73, "asymmetry": 0.15, "Vzz_axis": "along c", "isotope": "11B", "quadrupole_coupling_size_MHz": 2.68, "highest_NQR_line_MHz": 1.34}, "O": {"Vzz_1e21_V_per_m2": -6.47, "asymmetry": 0.79, "isotope": "17O", "quadrupole_coupling_size_MHz": 4.01, "highest_NQR_line_MHz": 1.1}}}, "ground_state": {"method": "r²SCAN", "program": "dft", "energy_above_hull_meV_per_atom": 64, "magnetic_order": "ferromagnetic", "kind_of_order_is_decided_in_this_method": false}, "notes_on_the_results": {"notes": ["By Löwdin's projections, B's p orbital along the axis of Vzz holds 0.51 electrons, and the two across it 0.64 each on average. These counts move charge from anions to cations, so they compare only between sites with like neighbours, and to about 0.03 electron. In our tests an imbalance of under 0.2 electron followed the gradient poorly.", "The gradients are those of the magnetic state, whose order, uneven filling of the orbitals or slight distortion can give a site a gradient or an asymmetry that the structure's symmetry forbids. Where it makes a site's atoms differ, the largest is given. Vzz runs from −6.47 to +5.49 at O. An NQR line leaves out the hyperfine field of that order, which would split it.", "The remaining notes are on the crystal's structure and ground state.", "The magnetic order is undecided, since the lowest states are too close to rank with confidence.", "A distortion to a lower symmetry strains the crystal by up to 1.9% and shifts atoms by up to 0.03 Å, which is averaged out in the structure that is given.", "Without a U, the gap in r²SCAN of a compound with moments on an open d shell can be several times too narrow."]}, "run_times": {"this_property": ["r²SCAN single point with electric field gradients (10 atoms, 378 k-points, spin-polarised): 22 s on 16 vCPUs (AMD EPYC).", "r²SCAN single point (10 atoms, 378 k-points, spin-polarised): 29 s on 16 vCPUs (AMD EPYC).", "Together these used 14 vCPU-minutes."]}}